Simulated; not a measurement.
{"formula": "Ta6NbRh", "space_group": "Amm2", "property": "orbital make-up of the electronic states", "method": {"name": "r²SCAN, with Löwdin's projections of the states", "program": "our DFT code", "known_error": "In our tests on 61 crystals, our DFT code and VASP agreed within 0.05 eV on a centre and 1 point on a share nine times in ten, but another choice of orbitals often changes a share by 10 to 60% of itself, and typically moves a centre by 0.1 eV, or by 0.3 for an early metal's d and 0.7 for a metal's p."}, "notes": ["Our DFT code projects the states on free atoms' orbitals, made orthogonal by Löwdin's method, and our own script averages over energy, so counts and shares are approximate.", "A shell's centre is the mean energy of the middle 80% of its filled states, over all its element's atoms, and its marks are the means around their 10% and 90% points. Its count includes its share of the bonds, so a formally empty shell has one too.", "Energies are from the Fermi level, and states are counted down to −12 eV, or −17 for Ta 5d and Nb 4d. A shell may have gaps between its marks, so its centre is a mean and needn't be a level. Weight in a distant band can pull a mark far out, and the centre too.", "Densities of states are of both spins, and are converged to about 5%, except beside narrow peaks and in dips. Those at the Fermi level are averaged over about 0.1 eV, so beside a steep edge they take in its tail.", "The rest of the states lies in shells that aren't named, such as most elements' outer s, or in no orbital, as between the atoms. Most metals' empty p shells aren't projected on, so their neighbours' counts and shares take in part of that weight.", "These states are calculated without spin–orbit coupling, which would split Ta 5d."], "values": {"filled_shells": {"Ta 5d": {"electrons_per_atom": 4.0, "centre_eV": -1.96, "lower_mark_eV": -4.2, "upper_mark_eV": -0.4}, "Nb 4d": {"electrons_per_atom": 4.3, "centre_eV": -1.99, "lower_mark_eV": -4.2, "upper_mark_eV": -0.5}, "Rh 4d": {"electrons_per_atom": 8.2, "centre_eV": -3.25, "lower_mark_eV": -4.5, "upper_mark_eV": -1.4}}, "states_at_the_fermi_level_per_eV_per_atom": 0.7, "mean_states_per_eV_per_atom_in_ranges_from_the_fermi_level": {"−1.5 to 0 eV": 1.24, "−0.3 to 0 eV": 0.88, "0 to 0.3 eV": 0.63, "0 to 1.5 eV": 0.7}, "shares_at_the_fermi_level_percent": {"Ta 5d": 69, "Nb 4d": 11, "Rh 4d": 4, "the rest": 16}, "states_at_the_fermi_level_per_eV_per_atom_of_its_element": {"Ta 5d": 0.65, "Nb 4d": 0.59, "Rh 4d": 0.25}}, "structure": {"cell": {"a": 3.285, "b": 9.168, "c": 9.234}, "sites": [["Ta", "2a", 0, 0, 0], ["Ta", "2b", 0.5, 0, 0.2517], ["Ta", "4d", 0, 0.2462, 0.7531], ["Ta", "4e", 0.5, 0.2485, 0.503], ["Nb", "2a", 0, 0, 0.5042], ["Rh", "2b", 0.5, 0, 0.7548]], "relaxed_in": "r²SCAN", "starting_structure": "a calculated one from the Alexandria database"}, "ground_state": {"method": "r²SCAN", "program": "our DFT code", "energy_above_hull_meV_per_atom": 1, "magnetic_order": "none"}, "notes_on_the_results": {"notes": ["Within 1.5 eV of the Fermi level the density of states, per eV and atom and averaged over about 0.1 eV, is highest (1.57) at −0.75 eV. It stays above half of that from −2.12 to −0.08 eV, which reaches beyond those 1.5 eV. Within 1.5 eV of the Fermi level it is lowest (0.45) at the upper end of that range."]}, "run_times": {"this_property": ["Our DFT code, r²SCAN single point with density of states (8 atoms, 396 k-points, 2,000-point k-mesh for the density of states): 36 s on 16 vCPUs (AMD EPYC)."]}}